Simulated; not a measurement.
{"formula": "AgGeTaO5", "space_group": "C2/c", "property": "effective masses", "method": {"name": "r²SCAN without spin–orbit coupling or phonons, as the bare bands' conductivity masses, averaged over each edge's carriers at 300 K", "program": "The DFT code and BoltzTraP2 26.3.1", "known_error": "We have no test on bands as narrow as its holes', whose masses depend strongly on the functional, and whose real carriers often hop as small polarons, while in our tests the electrons' masses of 12 semiconductors were 8% off HSE06's."}, "notes": ["A carrier's mass is the harmonic mean over directions.", "The distance to the next band is the least at one k-point, among the states within 0.1 eV of the edge.", "Spin–orbit coupling on its heavy atoms can change the masses markedly.", "Coordinates of k are in the reciprocal axes of the conventional cell.", "The remaining notes are on the crystal's structure and ground state.", "r²SCAN puts Cu's and Ag's filled d levels too high, so such a compound's gap is typically 0.8 to 1.5 eV too narrow, and can close."], "values": {"electron_mass_mₑ": 0.68, "electron_masses_by_direction_mₑ": {"at 3° from the normal to the ab plane": 0.53, "along b": 0.65, "at 3° from a": 1.0}, "electron_density_of_states_mass_mₑ": 0.63, "effective_density_of_conduction_states_at_300_K_per_cm3": 1.3e+19, "conduction_bottom_at": "Γ", "distance_to_the_next_conduction_band_eV": 0.17, "hole_mass_mₑ": 7.2, "hole_masses_by_direction_mₑ": {"at 15° from [101]": 4.3, "at 10° from [10−1]": 11, "along b": 11}, "hole_density_of_states_mass_mₑ": 12, "effective_density_of_valence_states_at_300_K_per_cm3": 1e+21, "valence_top_at": "near k = (0, 0.6, 0)", "distance_to_the_next_valence_band_eV": 0.04}, "structure": {"cell": {"a": 6.909, "b": 9.01, "c": 7.466, "beta": 115.14}, "sites": [["Ag", "4e", 0, 0.3285, 0.25], ["Ge", "4e", 0, 0.6841, 0.25], ["Ta", "4a", 0, 0, 0], ["O", "4e", 0, 0.0629, 0.25], ["O", "8f", 0.0953, 0.2036, 0.6129], ["O", "8f", 0.199, 0.4345, 0.9091]], "relaxed_in": "r²SCAN", "starting_structure": "a calculated one from the Open Quantum Materials Database"}, "ground_state": {"method": "r²SCAN", "program": "dft", "energy_above_hull_meV_per_atom": 9, "magnetic_order": "none"}, "run_times": {"this_property": ["r²SCAN single point with band energies, 5 runs (16 atoms, 45 k-points): from 10 s (bands at 88 k-points) to 18 s (bands at 320 k-points) on 16 vCPUs (AMD EPYC), summing to 78 s.", "r²SCAN single point with band energies (16 atoms, 45 k-points, bands at 1 k-point): 9 s on 4 vCPUs (AMD EPYC).", "BoltzTraP2, band interpolation and Boltzmann transport (16 atoms, 6 bands, 567 irreducible k-points): 10 s on 4 vCPUs (AMD EPYC).", "Together these used 22 vCPU-minutes."]}}